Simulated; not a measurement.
{"formula": "BaTb2Te4", "space_group": "Pnma", "property": "band gap under pressure", "method": {"name": "r²SCAN+rVV10, from cells of slightly less and more volume with the shape and atoms relaxed, at 0 K", "program": "our DFT code", "known_error": "In our tests of r²SCAN on nine mostly stiff crystals without moments, the gap's dE/d ln V was on average 1.0 eV from the measured one and its dE/dP 7 meV per GPa, though a soft crystal's error per GPa can be many times that; none of those tests used our PAW files with 4f in the core."}, "notes": ["With 4f held in the core, the band edges are those of the other electrons, and the real crystal may have a 4f level between them.", "The slopes leave out spin–orbit coupling, which can change them.", "The remaining notes are on the crystal's structure and ground state.", "Tb is calculated as trivalent, with its 4f electrons held in the core, so their moment and levels are left out. Its PAW file is pslibrary's, regenerated with an added f projector that was set by agreement with VASP.", "Without spin–orbit coupling, a narrow gap in r²SCAN+rVV10 of a compound of Sb, Te, Hg or Tl can be too wide as well as too narrow.", "With spin–orbit coupling a gap in r²SCAN+rVV10 is usually too narrow, so it needn't be nearer the real one than the gap without.", "The ground state's values with spin–orbit coupling are our DFT code's without it, plus the changes that VASP finds in r²SCAN, since our DFT code can't add it with our PAW files that hold 4f electrons in the core."], "caution": "The crystal's structure or ground state is in some doubt; see the notes after the results.", "structure": {"cell": {"a": 13.714, "b": 4.462, "c": 16.214}, "sites": [["Ba", "4c", 0.2387, 0.25, 0.1694], ["Tb", "4c", 0.0598, 0.25, 0.3909], ["Tb", "4c", 0.0812, 0.25, 0.9035], ["Te", "4c", 0.0911, 0.25, 0.5769], ["Te", "4c", 0.2952, 0.25, 0.8382], ["Te", "4c", 0.3718, 0.25, 0.5291], ["Te", "4c", 0.4731, 0.25, 0.2839]], "relaxed_in": "r²SCAN+rVV10", "starting_structure": "a measured one from the Crystallography Open Database"}, "values": {"gap_slope_with_pressure_meV_per_GPa": -73.3, "gap_slope_with_log_volume_eV": 3.24, "least_direct_gap_slope_with_log_volume_eV": 3.24, "hydrostatic_bulk_modulus_GPa": 44.2}, "ground_state": {"method": "r²SCAN+rVV10", "program": "our DFT code", "energy_above_hull_meV_per_atom": 0, "band_gap_eV": 1.02, "band_gap_with_spin_orbit_eV": 0.8, "magnetic_order_without_4f_moments": "none"}, "notes_on_the_results": {"notes": ["With 2% less and more volume (steps of 0.02 in ln V), and the shape and atoms relaxed, the pressure changes by +0.92 and −0.85 GPa, which is a bulk modulus of 44.2 GPa. Each 1% of volume changes a by 0.39%, b by 0.33% and c by 0.28%.", "The r²SCAN+rVV10 gap changes by −66 meV when squeezed and by +64 meV when stretched, so dE/d ln V is 3.24 eV and dE/dP is −73.3 meV per GPa.", "The gap stays direct, so the least direct gap has nearly the same slope.", "The remaining notes are on the crystal's structure and ground state.", "The ground state's band edges weren't searched for again with spin–orbit coupling, so its gap with that may be too wide."]}, "run_times": {"this_property": ["Our DFT code, r²SCAN+rVV10 relaxation in a fixed cell, 6 runs (28 atoms, 60 k-points): from 41 s (1 step) to 2.6 min (3 steps) on 16 vCPUs (Intel Xeon), summing to 9.5 min.", "Our DFT code, r²SCAN+rVV10 single point with band energies, 3 runs (28 atoms, bands at 21 k-points): from 27 s (24 k-points) to 45 s (12 k-points) on 16 vCPUs (Intel Xeon), summing to 1.7 min.", "Together these used 3.0 vCPU-hours."]}}